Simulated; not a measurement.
{"formula": "Y5Si3", "space_group": "P6_3/mcm", "property": "electric field gradients and quadrupole couplings", "method": {"name": "r²SCAN", "program": "dft", "known_error": "In our tests on 74 crystals, 83 quadrupole couplings of various elements lay typically 10% from the measured ones, and within 25% four times in five, though small ones can be far off."}, "notes": ["The gradients are for atoms at rest. Vzz is the tensor's principal value of largest size. A site's number counts its element's sites in the structure's order."], "caution": "Some of these results are doubtful; see the notes after them.", "structure": {"cell": {"a": 8.455, "c": 6.401}, "sites": [["Y", "4d", "1/3", "2/3", 0], ["Y", "6g", 0.2435, 0, 0.25], ["Si", "6g", 0.6062, 0, 0.25]], "relaxed_in": "r²SCAN", "starting_structure": "a calculated one from the Materials Project"}, "values": {"sites": {"Y1": {"Vzz_1e21_V_per_m2": 0.37, "asymmetry": 0.0}, "Y2": {"Vzz_1e21_V_per_m2": -6.26, "asymmetry": 0.59}, "Si": {"Vzz_1e21_V_per_m2": 3.05, "asymmetry": 0.05, "Vzz_axis": "along c"}}}, "ground_state": {"method": "r²SCAN", "program": "dft", "energy_above_hull_meV_per_atom": 0, "magnetic_order": "none"}, "notes_on_the_results": {"notes": ["By Löwdin's projections, Si's p orbital along the axis of Vzz holds 1.05 electrons, and the two across it 1.15 each on average. These counts move charge from anions to cations, so they compare only between sites with like neighbours, and to about 0.03 electron. So small an imbalance says little about the gradient.", "At Y1 and Y2, a coarser mesh of k-points may change the gradient by up to a quarter, or by 0.04 × 10²¹ V/m² where it is small.", "The remaining notes are on the crystal's structure and ground state.", "Learned potentials relaxed some other structures of this formula and put them higher, and DFT didn't calculate them, so one may still be lower."]}, "run_times": {"this_property": ["r²SCAN single point with electric field gradients (16 atoms, 640 k-points): 12 s on 16 vCPUs (Intel Xeon).", "r²SCAN single point with electric field gradients (16 atoms, 288 k-points): 14 s on 4 vCPUs (AMD EPYC).", "r²SCAN single point (16 atoms, 288 k-points): 37 s on 4 vCPUs (Intel Xeon).", "Together these used 6.6 vCPU-minutes."]}}